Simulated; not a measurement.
{"formula": "BaFe2Se4", "space_group": "I4/m", "property": "Bader charges", "method": {"name": "r²SCAN, with Bader's analysis of the density", "program": "our DFT code", "known_error": "In our tests on over 100 crystals, our DFT code's and VASP's mean charges of an element differed by 0.01 e in the median, and by about 0.3 e at most, in perchlorates, where our DFT code's match a calculation with all the electrons."}, "notes": ["A Bader charge is not an oxidation state: in a salt it's usually smaller, and in an alloy it also counts how the atoms share the space.", "Our own script averages the atoms' charges, and gives any maximum of the density on a bond between two like atoms of a non-metal or metalloid to those atoms.", "The remaining notes are on the crystal's structure and ground state.", "A real form can lie above another if it is made at high pressure or temperature. DFT can also misrank two forms, as r²SCAN puts rutile above anatase, and hcp Co above bcc.", "r²SCAN can choose the wrong magnetic order, or give one to a crystal that really has none."], "caution": "The crystal's structure or ground state is in some doubt; see the notes after the results.", "structure": {"cell": {"a": 8.091, "c": 5.58}, "sites": [["Ba", "2a", 0, 0, 0], ["Fe", "4d", 0, 0.5, 0.25], ["Se", "8h", 0.1987, 0.3761, 0]], "relaxed_in": "r²SCAN", "starting_structure": "a calculated one from the Materials Project"}, "values": {"mean_charges_e": {"Ba": 1.56, "Fe": 0.93, "Se": -0.85}, "mean_basin_volumes_Å3": {"Ba": 29.4, "Fe": 12.4, "Se": 32.1}}, "ground_state": {"method": "r²SCAN", "program": "our DFT code", "energy_above_hull_meV_per_atom": 14, "magnetic_order": "antiferromagnetic"}, "notes_on_the_results": {"notes": ["The remaining notes are on the crystal's structure and ground state.", "The crystal lies 14 meV per atom above another structure of this formula, one from our own calculations in space group Cccm.", "Without a U, the gap in r²SCAN of a compound with moments on an open d shell can be several times too narrow."]}, "run_times": {"this_property": ["Our DFT code, r²SCAN single point with Bader charges (7 atoms, 256 k-points, spin-polarised): 54 s on 4 vCPUs (AMD EPYC)."]}}